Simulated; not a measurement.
{"formula": "Pd7SnSb2Te2", "space_group": "I4/mmm", "property": "Mössbauer parameters", "of": {"nucleus": "119Sn"}, "method": {"name": "r²SCAN", "program": "dft", "known_error": "In our tests its isomer shifts missed 27 measured ones by 0.12 mm/s on average, and its splittings were typically a quarter off, and too large for tin(II)."}, "notes": ["The parameters are for atoms at rest. Velocities are for the γ ray of 23.87 keV. The splitting has the sign of eQVzz, for the excited level's tabulated quadrupole moment Q of −132 mb (Stone, IAEA, INDC(NDS)-0833, 2021).", "The isomer shift is against CaSnO₃ or SnO₂, from the density at the nucleus by a straight line that is fitted to the measured shifts of 27 sites. How well it ranks similar crystals hasn't been tested.", "Spin–orbit coupling is left out, which can move the gradients at and beside Sn, Sb and Te. In our tests it moved some heavy elements' by next to nothing, and Bi's in Bi₂Se₃ by over half."], "values": {"sites": {"Sn": {"isomer_shift_mm_per_s": 1.63, "quadrupole_splitting_mm_per_s": -0.14, "Vzz_1e21_V_per_m2": 1.66, "asymmetry": 0, "Vzz_axis": "along c"}}}, "structure": {"cell": {"a": 3.984, "c": 31.144}, "sites": [["Pd", "2a", 0, 0, 0], ["Pd", "4e", 0, 0, 0.2034], ["Pd", "8g", 0, 0.5, 0.0652], ["Sn", "2b", 0, 0, 0.5], ["Sb", "4e", 0, 0, 0.1199], ["Te", "4e", 0, 0, 0.2899]], "relaxed_in": "r²SCAN", "starting_structure": "a calculated one from the Alexandria database"}, "ground_state": {"method": "r²SCAN", "program": "dft", "energy_above_hull_meV_per_atom": 36, "magnetic_order": "none"}, "notes_on_the_results": {"notes": ["At Sn, a coarser mesh of k-points changes the quadrupole splitting by 0.02 mm/s.", "By Löwdin's projections, Sn's valence shell holds 1.42 s and 2.64 p electrons, of which the p orbital along the axis of Vzz holds 0.90 electrons, and the two across it 0.87 each on average. These counts move charge from anions to cations, so they compare only between sites with like neighbours, and to about 0.03 electron. In our tests an imbalance of under 0.2 electron followed the gradient poorly. In a few test crystals an s electron was worth about +3.6 mm/s of shift, and a p electron −0.4."]}, "run_times": {"this_property": ["r²SCAN single point with electric field gradients (12 atoms, 784 k-points): 21 s on 16 vCPUs (Intel Xeon).", "r²SCAN single point with electric field gradients (12 atoms, 400 k-points): 36 s on 4 vCPUs (Intel Xeon).", "r²SCAN single point (12 atoms, 400 k-points): 59 s on 4 vCPUs (Intel Xeon).", "Together these used 12 vCPU-minutes."]}}